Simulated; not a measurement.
{"formula": "Y2Cl3", "space_group": "C2/m", "property": "spin–orbit splittings at the band edges", "method": {"name": "r²SCAN with spin–orbit coupling", "program": "dft", "known_error": "In our tests on 11 semiconductors with no atom heavier than tellurium, r²SCAN's split-off energies were typically 5% under the measured ones (in Carrier and Wei, arXiv:cond-mat/0403409), while its gaps are usually too narrow, and its spin splittings have had only one test against measurement (Sakano et al., arXiv:1205.3005)."}, "notes": ["The bands, and so the gap, were made self-consistent with spin–orbit coupling, with no atom moved.", "The crystal has an inversion, which with time reversal keeps every level twofold, so no band's spins are split.", "Coordinates of k are in the reciprocal axes of the conventional cell."], "caution": "The crystal's structure or ground state is in some doubt; see the notes after the results.", "structure": {"cell": {"a": 15.031, "b": 3.829, "c": 10.038, "beta": 117.7}, "sites": [["Y", "4i", 0.0894, 0, 0.4481], ["Y", "4i", 0.3629, 0, 0.2067], ["Cl", "4i", 0.1581, 0, 0.0111], ["Cl", "4i", 0.2701, 0, 0.3824], ["Cl", "4i", 0.4508, 0, 0.7684]], "relaxed_in": "r²SCAN+rVV10", "starting_structure": "a calculated one from the Materials Project"}, "values": {"r²SCAN_gap_without_the_coupling_eV": 0.85, "r²SCAN_gap_with_the_coupling_eV": 0.85, "valence_top_at": "near k = (0, 0.28, 0.04)", "conduction_bottom_at": "near k = (1, 0.42, 0)", "valence_spin_splitting_meV": 0, "valence_spin_splitting_coefficient_α_eV_Å": 0, "conduction_spin_splitting_meV": 0, "conduction_spin_splitting_coefficient_α_eV_Å": 0}, "measured": ["Measured: optical gap 1.14 eV (at room temperature, from optical reflectance, on a pressed powder)."], "ground_state": {"method": "r²SCAN+rVV10", "program": "dft", "energy_above_hull_meV_per_atom": 0, "magnetic_order": "none"}, "notes_on_the_results": {"notes": ["Without the coupling, neither edge is a threefold level that lies clear of the other bands, so no split-off energy is given.", "The remaining notes are on the crystal's structure and ground state.", "At its size, the gap in r²SCAN+rVV10 is typically 20 to 40% too narrow, by our tests, and can be under half the real one."]}, "run_times": {"this_property": ["r²SCAN single point, 2 runs (10 atoms): 9 s (48 k-points) and 18 s (200 k-points) on 4 vCPUs (AMD EPYC).", "r²SCAN single point with band energies (10 atoms, 96 k-points, bands at 142 k-points): 11 s on 16 vCPUs (AMD EPYC).", "r²SCAN single point with band energies, 2 runs (10 atoms, 96 k-points): 15 s (bands at 15 k-points) and 20 s (bands at 49 k-points) on 4 vCPUs (AMD EPYC).", "r²SCAN+SOC single point with band energies (10 atoms, 60 k-points, with a search for the band edges over many further k-points): 14 s on 16 vCPUs (AMD EPYC).", "Together these used 11 vCPU-minutes."]}}